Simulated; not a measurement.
{"formula": "Y2BiO5", "space_group": "P2_1/c", "property": "electric field gradients and quadrupole couplings", "method": {"name": "r²SCAN", "program": "dft", "known_error": "These runs use's own PAW data, which differ from the ground state's."}, "notes": ["Spin–orbit coupling is left out, which can move the gradients at and beside Bi. In our tests it moved some heavy elements' by next to nothing, and Bi's in Bi₂Se₃ by over half."], "caution": "Some of these results are doubtful; see the notes after them.", "structure": {"cell": {"a": 9.365, "b": 7.313, "c": 6.683, "beta": 106.54}, "sites": [["Y", "4e", 0.0065, 0.1253, 0.2402], ["Y", "4e", 0.3408, 0.1295, 0.0418], ["Bi", "4e", 0.3313, 0.6189, 0.0568], ["O", "4e", 0.099, 0.127, 0.9463], ["O", "4e", 0.0993, 0.6202, 0.9709], ["O", "4e", 0.283, 0.6403, 0.3597], ["O", "4e", 0.2834, 0.1109, 0.3468], ["O", "4e", 0.4794, 0.1203, 0.7681]], "relaxed_in": "r²SCAN", "starting_structure": "a calculated one from the Alexandria database"}, "values": {"sites": {"Y1": {"Vzz_1e21_V_per_m2": 7.46, "asymmetry": 0.71}, "Y2": {"Vzz_1e21_V_per_m2": 2.37, "asymmetry": 0.61}, "Bi": {"Vzz_1e21_V_per_m2": -33.9, "asymmetry": 0.21, "Vzz_axis": "towards a neighbouring O", "isotope": "209Bi", "quadrupole_coupling_size_MHz": 345, "highest_NQR_line_MHz": 57.4}, "O1": {"Vzz_1e21_V_per_m2": 1.05, "asymmetry": 0.4, "isotope": "17O", "quadrupole_coupling_size_MHz": 0.649, "highest_NQR_line_MHz": 0.189}, "O2": {"Vzz_1e21_V_per_m2": 7.93, "asymmetry": 0.08, "isotope": "17O", "quadrupole_coupling_size_MHz": 4.91, "highest_NQR_line_MHz": 1.47}, "O3": {"Vzz_1e21_V_per_m2": 7.72, "asymmetry": 0.94, "isotope": "17O", "quadrupole_coupling_size_MHz": 4.78, "highest_NQR_line_MHz": 1.28}, "O4": {"Vzz_1e21_V_per_m2": 7.38, "asymmetry": 0.19, "isotope": "17O", "quadrupole_coupling_size_MHz": 4.57, "highest_NQR_line_MHz": 1.36}, "O5": {"Vzz_1e21_V_per_m2": 10.6, "asymmetry": 0.02, "isotope": "17O", "quadrupole_coupling_size_MHz": 6.54, "highest_NQR_line_MHz": 1.96}}}, "ground_state": {"method": "r²SCAN", "program": "dft", "energy_above_hull_meV_per_atom": 101, "magnetic_order": "none"}, "notes_on_the_results": {"notes": ["The gradients are for atoms at rest. Vzz is the tensor's principal value of largest size. A coupling is the size of eQVzz/h, for the isotope's tabulated quadrupole moment Q (Stone, IAEA, INDC(NDS)-0833, 2021, and for Bi arXiv:2503.19488). A site's number counts its element's sites in the structure's order.", "By Löwdin's projections in the DFT code, Bi's p orbital along the axis of Vzz holds 0.63 electrons, and the two across it 0.55 each on average. These counts move charge from anions to cations, so they compare only between sites with like neighbours, and to about 0.03 electron. In our tests an imbalance of under 0.2 electron followed the gradient poorly.", "At Y1, Y2, O1, O2, O3, O4 and O5, a coarser mesh of k-points may change the gradient by up to a quarter, or by 0.04 × 10²¹ V/m² where it is small.", "Where the asymmetry is near 1, Vzz's sign and axis say little.", "The remaining notes are on the crystal's structure and ground state.", "The ground state's bands, in r²SCAN, touch or overlap only slightly, and that functional can close a real gap."]}, "run_times": {"this_property": ["r²SCAN single point with electric field gradients (32 atoms, 240 k-points): 2.4 min on 4 vCPUs (Intel Xeon).", "r²SCAN single point with electric field gradients on a coarser k-mesh as a check (32 atoms, 144 k-points): 56 s on 4 vCPUs (Intel Xeon).", "r²SCAN single point (32 atoms, 90 k-points): 25 s on 16 vCPUs (AMD EPYC).", "Together these used 20 vCPU-minutes."]}}